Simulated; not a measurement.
{"formula": "CaMg4Cu2", "space_group": "P4_2/mnm", "property": "relaxed structure and formation energy", "method": {"name": "r²SCAN", "program": "dft", "known_error": "On alloys and other crystals with few anions or none in our tests, it missed measured formation enthalpies by 0.05 eV per atom and volumes by 1.5% on average. Its competing phases and elements may have used any of our builds. Put on one zero, their energies agreed within 0.13 meV per atom in nine of ten, but about one magnetic run in fifty ended in another state."}, "notes": ["A learned potential took the relaxation's first steps, and DFT finished it. No distortion of lower symmetry was looked for, except any that an order of spins or orbitals brings, so the crystal may be unstable against one.", "The hull is built from a list of measured and predicted phases of these elements, in the same method. Most of those were relaxed by a learned potential and then loosely by DFT, which in a few left the potential's cell as it was.", "In our tests the cohesive energies of 22 transition metals missed by 0.4 eV per atom on average, and a compound carries its elements' errors in proportion.", "The states at the Fermi level are averaged over about 0.1 eV.", "The formation energy is relative to fcc Ca, hcp Mg and fcc Cu.", "Our list of phases has no other structure of this formula, so none was compared."], "values": {"formation_energy_eV_per_atom": -0.061, "energy_above_hull_meV_per_atom": 58, "cohesive_energy_eV_per_atom": 2.45, "band_gap_eV": 0.0, "states_at_fermi_level_per_eV_per_atom": 0.39, "unenhanced_sommerfeld_coefficient_mJ_per_K2_per_mol_of_atoms": 0.92, "density_g_per_cm3": 3.0, "volume_Å3_per_atom": 20.93, "magnetic_order": "none", "dimensions_of_bonding": 3, "is_polar": false, "nearest_neighbours_Å": {"Mg–Cu": 2.7, "Ca–Cu": 3.24}, "neighbours": {"Ca": "6 Cu (2 at 3.24 and 4 at 3.37 Å) and 12 Mg (8 at 3.57 and 4 at 3.68 Å)", "Mg": "3 Cu (2 at 2.70 and 1 at 2.72 Å), 6 Mg (1 at 2.90, 4 at 3.06 and 1 at 3.09 Å) and 3 Ca (2 at 3.57 and 1 at 3.68 Å)", "Cu": "6 Mg (4 at 2.70 and 2 at 2.72 Å) and 3 Ca (1 at 3.24 and 2 at 3.37 Å)"}, "lowest_mixture_of_other_formulas": [{"formula": "CaMg2", "space_group": "P6_3/mmc", "share_of_atoms": 0.429, "formation_energy_eV_per_atom": -0.131, "structure_is_from": "the Materials Project"}, {"formula": "MgCu2", "space_group": "Fd-3m", "share_of_atoms": 0.286, "formation_energy_eV_per_atom": -0.126, "structure_is_from": "the Materials Project"}, {"formula": "Mg2Cu", "space_group": "Fddd", "share_of_atoms": 0.286, "formation_energy_eV_per_atom": -0.095, "structure_is_from": "the Materials Project"}], "energy_above_that_mixture_meV_per_atom": 58}, "structure": {"cell": {"a": 8.264, "c": 4.291}, "sites": [["Ca", "2a", 0, 0, 0], ["Mg", "8i", 0.1654, 0.5867, 0], ["Cu", "4f", 0.2776, 0.2776, 0]], "relaxed_in": "r²SCAN", "before_relaxation": {"source": "a calculated one from the Alexandria database", "space_group": "P4_2/mnm", "cell": {"a": 8.319, "c": 4.307}, "sites": [["Ca", "2a", 0, 0, 0], ["Mg", "8i", 0.165, 0.5869, 0], ["Cu", "4f", 0.2811, 0.2811, 0]]}}, "notes_on_the_results": {"notes": ["No moments survive from a start with parallel spins."]}, "run_times": {"relaxation_and_ground_state": ["The learned potential PET-MAD, first guess at the structure, which DFT may not use (14 atoms): 16 s on 4 vCPUs (Intel Xeon).", "r²SCAN single point, 4 runs (14 atoms): from 11 s (108 k-points, light settings) to 22 s (300 k-points) on 4 vCPUs (AMD EPYC), summing to 71 s.", "r²SCAN relaxation, 2 runs (14 atoms): 14 s (160 k-points, 7 steps) and 20 s (300 k-points, 8 steps) on 16 vCPUs (AMD EPYC).", "r²SCAN single point with band energies (14 atoms, 160 k-points, bands at 103 k-points): 13 s on 16 vCPUs (AMD EPYC).", "Together these used 18 vCPU-minutes."]}}